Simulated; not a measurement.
{"formula": "C6H18F4GeP2", "space_group": "P2_1/c", "property": "Bader charges", "method": {"name": "r²SCAN+rVV10, with Bader's analysis of the density", "program": "our DFT code", "known_error": "In our tests on over 100 crystals, our DFT code's and VASP's mean charges of an element differed by 0.01 e in the median, and by about 0.3 e at most, in perchlorates, where our DFT code's match a calculation with all the electrons."}, "notes": ["Sites are numbered by element in the order of the structure's list, and are given only where an element's atoms differ by 0.05 e or more.", "A Bader charge is not an oxidation state: in a salt it's usually smaller, and in an alloy it also counts how the atoms share the space.", "Our own script averages the atoms' charges, and gives any maximum of the density on a bond between two like atoms of a non-metal or metalloid to those atoms.", "The remaining notes are on the crystal's structure and ground state.", "In a crystal of molecules, the gap in r²SCAN+rVV10 was typically 35 to 45% narrower than by G₀W₀ in our tests."], "structure": {"cell": {"a": 5.997, "b": 9.901, "c": 11.153, "beta": 120.93}, "sites": [["Ge", "2a", 0, 0, 0], ["C", "4e", 0.1315, 0.1772, 0.6441], ["C", "4e", 0.2481, 0.6726, 0.3254], ["C", "4e", 0.3018, 0.1051, 0.345], ["P", "4e", 0.0485, 0.1556, 0.1723], ["H", "4e", 0.017, 0.6424, 0.9596], ["H", "4e", 0.1441, 0.1115, 0.7257], ["H", "4e", 0.2208, 0.7463, 0.2459], ["H", "4e", 0.3103, 0.575, 0.3076], ["H", "4e", 0.3198, 0.1791, 0.6516], ["H", "4e", 0.2751, -0.0007, 0.3618], ["H", "4e", 0.2933, 0.1697, 0.4217], ["H", "4e", 0.4007, 0.7044, 0.4292], ["H", "4e", 0.4892, 0.1161, 0.3521], ["F", "4e", 0.1515, 0.118, 0.9353], ["F", "4e", 0.3166, 0.5766, 0.6214]], "relaxed_in": "r²SCAN+rVV10", "starting_structure": "a measured one from the Crystallography Open Database"}, "values": {"mean_charges_e": {"Ge": 2.26, "C": -0.72, "P": 1.87, "H": 0.08, "F": -0.77}, "charges_of_unlike_sites_e": {"H1": 0.04, "H2": 0.09, "H3": 0.1, "H4": 0.09, "H5": 0.08, "H6": 0.06, "H7": 0.09, "H8": 0.09, "H9": 0.06}, "mean_basin_volumes_Å3": {"Ge": 7.3, "C": 12.8, "P": 10.2, "H": 6.4, "F": 15.9}}, "ground_state": {"method": "r²SCAN+rVV10", "program": "our DFT code", "energy_above_hull_meV_per_atom": 0, "magnetic_order": "none"}, "notes_on_the_results": {"notes": ["The remaining notes are on the crystal's structure and ground state.", "Its volume ends 5% smaller than in the measured structure from which it began. The calculation leaves out thermal and zero-point expansion."]}, "run_times": {"this_property": ["Our DFT code, r²SCAN+rVV10 single point with Bader charges (62 atoms, 72 k-points): 34 s on 16 vCPUs (Intel Xeon)."]}}